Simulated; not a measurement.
{"formula": "Ba2PdPt4As3", "space_group": "P-4m2", "property": "electric field gradients and quadrupole couplings", "method": {"name": "r²SCAN", "program": "dft", "known_error": "In our tests on 74 crystals, 83 quadrupole couplings of various elements lay typically 10% from the measured ones, and within 25% four times in five, though small ones can be far off."}, "notes": ["The gradients are for atoms at rest. Vzz is the tensor's principal value of largest size. A coupling is the size of eQVzz/h, for the isotope's tabulated quadrupole moment Q (Stone, IAEA, INDC(NDS)-0833, 2021). A site's number counts its element's sites in the structure's order.", "Spin–orbit coupling is left out, which can move the gradients at and beside Pt. In our tests it moved some heavy elements' by next to nothing, and Bi's in Bi₂Se₃ by over half."], "caution": "Some of these results are doubtful; see the notes after them.", "structure": {"cell": {"a": 4.557, "c": 10.076}, "sites": [["Ba", "2g", 0, 0.5, 0.2427], ["Pd", "1a", 0, 0, 0], ["Pt", "1c", 0.5, 0.5, 0.5], ["Pt", "1d", 0, 0, 0.5], ["Pt", "2g", 0, 0.5, 0.8689], ["As", "1b", 0.5, 0.5, 0], ["As", "2g", 0, 0.5, 0.6221]], "relaxed_in": "r²SCAN", "starting_structure": "a calculated one from the Alexandria database"}, "values": {"sites": {"Ba": {"Vzz_1e21_V_per_m2": -1.25, "asymmetry": 0.52, "isotope": "137Ba", "quadrupole_coupling_size_MHz": 7.11, "highest_NQR_line_MHz": 3.71}, "Pd": {"Vzz_1e21_V_per_m2": null}, "Pt1": {"Vzz_1e21_V_per_m2": null}, "Pt2": {"Vzz_1e21_V_per_m2": null}, "Pt3": {"Vzz_1e21_V_per_m2": null}, "As1": {"Vzz_1e21_V_per_m2": -5.07, "asymmetry": 0.0, "Vzz_axis": "along c", "isotope": "75As", "quadrupole_coupling_size_MHz": 38.1, "highest_NQR_line_MHz": 19.1}, "As2": {"Vzz_1e21_V_per_m2": -1.61, "asymmetry": 0.11, "Vzz_axis": "along c (towards a neighbouring Pt)", "isotope": "75As", "quadrupole_coupling_size_MHz": 12.1, "highest_NQR_line_MHz": 6.05}}}, "ground_state": {"method": "r²SCAN", "program": "dft", "energy_above_hull_meV_per_atom": 114, "magnetic_order": "none"}, "notes_on_the_results": {"notes": ["In 10²¹ V/m², Vzz comes out as +2.17 (asymmetry 0.00) at Pd, +9.33 (asymmetry 0.00) at Pt1, +11.3 (asymmetry 0.00) at Pt2 and +11.6 (asymmetry 0.03) at Pt3. That isn't given as a value, since it's what is left of large parts that cancel, on which our codes have disagreed.", "By Löwdin's projections, As1's p orbital along the axis of Vzz holds 1.20 electrons, and the two across it 1.18 each on average; As2's p orbital along the axis of Vzz holds 1.17 electrons, and the two across it 1.17 each on average. These counts move charge from anions to cations, so they compare only between sites with like neighbours, and to about 0.03 electron. In our tests an imbalance of under 0.2 electron followed the gradient poorly.", "At Ba, a coarser mesh of k-points may change the gradient by up to a quarter, or by 0.04 × 10²¹ V/m² where it is small."]}, "run_times": {"this_property": ["r²SCAN single point with electric field gradients, 2 runs (10 atoms): 25 s (968 k-points) and 39 s (1,960 k-points) on 16 vCPUs (Intel Xeon).", "r²SCAN single point (10 atoms, 432 k-points): 66 s on 4 vCPUs (Intel Xeon).", "Together these used 21 vCPU-minutes."]}}